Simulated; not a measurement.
{"step": "RhF6* → RhF5* + F*", "covered_by": "I*, 12 in the cell, or 7.6 a nm²", "face": "MnP-type RhSi(011)", "about": "Part of a network of reactions for the thermal atomic layer deposition of RhSi on itself. The slab was cut from the crystal at rev-vdW-DF2's lattice (a = 5.570, b = 3.107, c = 6.393 Å), and is 7.0 Å thick, with its lowest 50% of atoms held and Si outermost. In rev-vdW-DF2 it had the lowest surface energy of 38 endings of 9 low-index faces that aren't polar, each in its smallest cell, at chemical potentials midway between those of the film's equilibria with its two neighbouring solids. In rev-vdW-DF2's tests of this slab with Cl, CO and an adatom, a finer k-mesh than the energies' moved an energy of adsorption by up to 0.02 eV (1.2%), and more held layers by 0.05 eV (3.8%), where the percentages are of those energies' mean size. The film is taken to be this form of the crystal, though it may grow in another, or be amorphous.", "method": "Plane-wave PAW DFT in our DFT code. rev-vdW-DF2 made the structures and vibrations, from starts that learned potentials proposed, and r²SCAN+rVV10, optB88-vdW and RPBE are single points on those structures. optB88-vdW is close kin to rev-vdW-DF2, so their agreement shows little. RPBE has no dispersion, so it binds large fragments too weakly, to the slab and to each other. A star marks what is adsorbed. Energies are electronic, with no zero-point energy unless they say so. PET-MAD ran with D3 dispersion. The slab is Rh48Si48, with its lowest 48 atoms held, in a cell of 1.58 nm² by 25 Å, with a dipole correction. Its k-mesh is 2×2 shifted for structures and 2×2 shifted for energies, which are extrapolated from a Gaussian smearing of 0.2 eV. Each energy had a search for lower electronic states. rev-vdW-DF2's also tested for a magnet, and the other methods have spin only where it found one. In a bond or a structure the slab's atoms are marked (s) and the layer's (l), and z is from the slab's highest atom under the layer alone. Atoms count as bonded within 1.22 times the sum of their covalent radii plus 0.1 Å, and hollows of different stacking aren't told apart. Wavenumbers are with the slab held still, so by the reduced mass the stretch of a bond to one of its atoms is too low, by up to about half where that atom is much the lighter. The layer is held still too, so the stretch of a heavy atom's bond to one of its light atoms can be several times too low. The layer's copies are spectators, and whatever the equation names is added to them. Every structure has that same count, which stay whole on the slab but are arranged anew, and its energy is taken against the layer alone, as its own search arranged it, which needn't be the lowest way. What is added can squeeze the spectators into the rest of a small cell, which can cost more than on a wide face at this coverage. Only a metal atom that is added, bare or in a complex, may bond to spectators, and not if one of its ligands is their like. Any other bond to one counts as another species, and so as another step. Whether such a layer would form, or last at a process's temperature, isn't tested here. Each reactant and product is at its lowest found, in a cell of its own with the whole layer. But RhF6* was sought by landing the free molecule, so a lower form may lie behind a barrier. A path may pass through such a form, and the values still count from the given one.", "the_layer_alone_in_rev-vdW-DF2": {"copies_by_their_bonds": {"I to 2 Rh and 1 Si": 8, "I to 1 Si": 4}}, "search": "The learned potential PET-MAD began 18 scans and 40 guesses with the bonds half made, tried tops in 64 further arrangements of the spectators, and refined the lowest. DFT tried 1 of its lowest paths, and a lower one may exist. Moves between sites, of the spectators too, are taken to be faster than the step.", "known_errors": ["Against 15 barriers of small molecules on Ru, Rh, Ir and NiAl, derived from measurements (three are those of functionals that match molecular beams, one of them RPBE), the mean absolute error was 0.41 eV (46% of the mean size) in rev-vdW-DF2, 0.50 (55%) in r²SCAN+rVV10, 0.35 (39%) in optB88-vdW and 0.16 (18%) in RPBE. On average rev-vdW-DF2 put the 7 from the gas 0.56 eV (77%) too low, the 5 splittings on the surface 0.29 eV (31%) too low and the 3 recombinations 0.28 eV (22%) too high. In rev-vdW-DF2, 29 differences between them of over 0.2 eV (0.87 on average) were 58% off, and 86% had the right sign. So rev-vdW-DF2 missed our pass mark (0.2 eV and 25%, with differences under 50% off and 85% right in sign). RPBE met it. Trends between faces are barely tested. No measured case had a halogen, a precursor or a large ligand, or was on Mo or a silicide.", "In all 26 whole reactions that were checked against tabulated enthalpies (of metal halides, carbonyls and RuO₄), all four methods put the way from the gaseous precursor to the film too far uphill, by a mean 1.6 to 1.9 eV a molecule (47% to 57% of the mean size). Their spread doesn't show this error, and how it's shared among the steps is unknown.", "That check is of clean faces. Among spectators only two values were checked, water's binding among O on Ru and CO's barrier to burning among O on Rh (with 0.44 of a layer, against the measured 0.5), and the mean absolute error was 0.18 eV (20% of the mean size) in rev-vdW-DF2, 0.33 (37%) in r²SCAN+rVV10, 0.18 (21%) in optB88-vdW and 0.27 (30%) in RPBE. These are too few for a pass.", "A lower arrangement may exist. A fragment that is no step's reactant has seldom had such a start.", "Of 161 random states and tops on covered faces, a search twice as long from another seed found one lower by over 0.1 eV for 29 (18%), by 1.12 eV at most, and only a higher one for 25. It found one for 1 of the 2 that had none.", "In 14 random cases with no spin in the narrower cells, VASP's r²SCAN+rVV10 gave the saddles' heights over their two ends within 0.008 eV of this program's on average (1.0% of their mean size), and 0.04 eV at worst."], "outcome": "The top is a saddle that was converged on DFT's forces, with a negative curvature along its mode. DFT relaxations from its two sides gave the structures before and after it. Those could stop at 0.05 eV/Å, so either may be a shelf and no true minimum.", "top_above_the_reactants_eV": {"covered": {"rev-vdW-DF2": 0.26, "r²SCAN+rVV10": 0.27, "optB88-vdW": 0.26, "RPBE": 0.14, "range": "0.13 eV, 56% of their mean size (0.01 eV without RPBE)"}, "clean": {"rev-vdW-DF2": 0.21, "r²SCAN+rVV10": 0.15, "optB88-vdW": 0.18, "RPBE": 0.24}}, "top_above_the_free_molecule_eV": {"covered": {"rev-vdW-DF2": -4.19, "r²SCAN+rVV10": -4.47, "optB88-vdW": -4.37, "RPBE": -2.37, "range": "2.10 eV, 55% of their mean size (0.28 eV without RPBE)", "signs": "agree"}, "clean": {"rev-vdW-DF2": -6.07, "r²SCAN+rVV10": -6.71, "optB88-vdW": -6.41, "RPBE": -5.2}}, "rise_of_the_top_from_the_clean_face_eV": {"rev-vdW-DF2": 1.87, "r²SCAN+rVV10": 2.25, "optB88-vdW": 2.04, "RPBE": 2.83, "range": "0.96 eV, 43% of their mean size (0.38 eV without RPBE)", "signs": "agree"}, "rates": {"about": "By transition-state theory, at kT/h over the highest in free energy of the top and the two sides, with no tunnelling, diffusion or count of equivalent paths. Where two fragments meet, a constant is per site, and is to be multiplied by both coverages. The adsorbate's atoms vibrate harmonically on a rigid slab, with imaginary modes and those under 50 cm⁻¹ raised to that, which understates the entropy of what is loosely bound. They leave out the layer's own vibrations and the entropy of its arrangements. The products apart have no energy here, so no rise to them is counted.", "°C": [200, 300, 400], "forward": {"rev-vdW-DF2_zero_point_change_to_the_top_eV": -0.01, "rev-vdW-DF2_prefactor_over_the_top_at_300_°C_per_s": "3.1e+12", "log10_rate_constant_per_s": {"rev-vdW-DF2": [9.8, 10.2, 10.6], "r²SCAN+rVV10": [9.6, 10.2, 10.5], "optB88-vdW": [9.8, 10.3, 10.6], "RPBE": [11.1, 11.3, 11.5], "range": [1.5, 1.1, 1.0], "range_without_RPBE": [0.2, 0.1, 0.1]}}, "from_the_gas": {"about": "Of an ideal gas that is trapped at every collision, and then either leaves or takes this step, on 15 sites a nm². It assumes a free way to where the path begins, which may be a ready hole in the layer, so the real chance may be orders of magnitude lower.", "collisions_per_site_and_s_at_10_Pa": [5500.0, 5000.0, 4600.0], "log10_chance_per_collision_if_the_way_in_is_free": {"rev-vdW-DF2": [0.0, 0.0, 0.0], "r²SCAN+rVV10": [0.0, 0.0, 0.0], "optB88-vdW": [0.0, 0.0, 0.0], "RPBE": [0.0, 0.0, 0.0], "range": [0.0, 0.0, 0.0], "range_without_RPBE": [0.0, 0.0, 0.0]}}}, "in_rev-vdW-DF2": {"apart": {"RhF6*": "F to 1 Si (×2); F to 1 Rh"}, "along_the_path": {"before": {"eV_against_the_top_on_the_structures_mesh": -0.26, "parting_Rh1–F5_Å": 2.21, "bonded": "F to 1 Si (×2); F to 1 Rh"}, "top": {"eV_against_the_top_on_the_structures_mesh": 0.0, "parting_Rh1–F5_Å": 2.82, "bonded": "F to 1 Si (×2); F to 1 Rh; Rh to a spectator's I"}, "after": {"eV_against_the_top_on_the_structures_mesh": -0.12, "parting_Rh1–F5_Å": 3.12, "bonded": "F to 1 Si (×2); F to 1 Rh; Rh to a spectator's I"}}, "at_the_top": {"bonds_to_the_slab_Å": {"F5–Si(s)": [1.62], "F6–Si(s)": [1.68], "F7–Rh(s)": [2.31]}, "own_bonds_Å": {"Rh1–F2": 1.87, "Rh1–F3": 1.91, "Rh1–F4": 1.91, "Rh1–F6": 2.13, "Rh1–F7": 2.02}, "bader_charge_e": -2.4, "bader_charges_e": {"Rh1": 1.57, "F2": -0.52, "F3": -0.57, "F4": -0.53, "F5": -0.88, "F6": -0.83, "F7": -0.65}, "work_function_eV": {"the_layer_alone": 4.93, "with_it": 5.99}, "moment_of_the_cell_μB": 0.32, "wavenumbers_cm-1": "19i 55 76 90 116 136 171 179 190 202 224 228 256 276 331 400 525 544 568 601 610", "to_the_nearest_spectators_Å": ["Rh1–I(l) 3.24", "F4–I(l) 2.93", "F7–I(l) 3.11", "F6–I(l) 3.22"], "structure_Å": "Rh1 0.00 0.00 2.82; F2 -0.73 -1.33 3.91; F3 -0.56 1.39 4.00; F4 1.76 -0.09 3.56; F5 -1.94 -1.53 1.45; F6 0.91 1.41 1.50; F7 0.68 -1.30 1.42; Si(s) -1.79 -1.32 -0.15; Si(s) 0.76 1.43 -0.17; Rh(s) 0.48 -0.92 -0.84; I(l) -2.63 1.35 1.49; I(l) 3.73 -0.69 1.47; I(l) -0.20 -4.28 1.30; I(l) 2.22 4.14 2.61"}}, "doubts": ["The barrier to getting through the layer from the gas has no estimate here, and may be what limits this step.", "Some of these results are doubtful; see the notes after them."], "notes_on_the_results": {"doubts": ["On PET-MAD 75 of 112 starts of RhF6* on the clean face broke up, so it may split as it lands. Its state is only the lowest that stayed whole."]}, "run_times": ["a search for a fragment's layers with the learned potential PET-MAD (116 atoms): 2,621 s on 16 vCPUs (AMD EPYC).", "anneals by molecular dynamics, and relaxations with a learned potential, and not DFT (108 atoms): 114 s on one shared H100.", "relaxations with a learned potential, and not DFT (108 atoms): 2 s on one shared H100.", "rev-vdW-DF2 relaxation of a slab in our DFT code, 3 runs (108 atoms): 125 to 182 s each on 16 vCPUs (AMD EPYC, Intel Xeon).", "rev-vdW-DF2 single point on a slab in our DFT code, with a search for lower electronic states, 4 runs (108 to 115 atoms): 37 to 798 s each on 16 vCPUs (AMD EPYC, Intel Xeon).", "a search for a fragment's poses with the learned potential PET-MAD (103 atoms): 1,405 s on 16 vCPUs (AMD EPYC).", "a search for a step's saddles with the learned potential PET-MAD, 2 runs (103 to 115 atoms): 1,353 to 2,527 s each on 16 vCPUs (AMD EPYC).", "a search for a fragment's poses among spectators with the learned potential PET-MAD (115 atoms): 360 s on 16 vCPUs (AMD EPYC).", "rev-vdW-DF2 search for a saddle and its ends in our DFT code, with the learned potential PET-MAD choosing the steps (115 atoms): 1,589 s on 16 vCPUs (Intel Xeon).", "r²SCAN+rVV10 single point on a slab in our DFT code, with a search for lower electronic states, 2 runs (108 to 115 atoms): 167 to 1,196 s each on 16 vCPUs (AMD EPYC, Intel Xeon).", "optB88-vdW single point on a slab in our DFT code, with a search for lower electronic states, 2 runs (108 to 115 atoms): 105 to 340 s each on 16 vCPUs (AMD EPYC, Intel Xeon).", "RPBE single point on a slab in our DFT code, with a search for lower electronic states, 2 runs (108 to 115 atoms): 82 to 425 s each on 16 vCPUs (AMD EPYC, Intel Xeon).", "rev-vdW-DF2 force constants of an adsorbate by finite differences in our DFT code, 2 runs (115 atoms): 713 to 1,464 s each on 16 vCPUs (AMD EPYC, Intel Xeon)."]}